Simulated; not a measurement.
{"formula": "PrTbNBr3", "space_group": "C2/m", "property": "effective masses", "method": {"name": "r²SCAN+rVV10 without spin–orbit coupling or phonons, as the bare bands' conductivity masses, averaged over each edge's carriers at 300 K", "program": "Our DFT code and BoltzTraP2 26.3.1", "known_error": "We have no test with 4f electrons in the core, and in our tests against HSE06 with spin–orbit coupling, r²SCAN's mean masses were 8% off for the electrons of 12 semiconductors and 13% off for the holes of nine, which were mostly too light."}, "notes": ["A carrier's mass is the harmonic mean over directions.", "The distance to the next band is the least at one k-point, among the states within 0.1 eV of the edge.", "Real 4f levels, which are left out, can lie within the gap, and then take the place of a band edge.", "Values are capped at 50 mₑ. A heavier mass is only rough, and the interpolation's noise can make it far too light.", "Coordinates of k are in the reciprocal axes of the conventional cell.", "The remaining notes are on the crystal's structure and ground state.", "Pr and Tb are calculated as trivalent, with their 4f electrons held in the core, so those moments and levels are left out. Their PAW files are pslibrary's, regenerated with an added f projector that was set by agreement with VASP.", "The gap in r²SCAN+rVV10 is usually too narrow, but the 4f levels that are left out, above all Pr's and Tb's, can really lie inside a wide gap, and make the real one narrower still."], "caution": "The crystal's structure or ground state is in some doubt; see the notes after the results.", "structure": {"cell": {"a": 16.808, "b": 3.989, "c": 11.168, "beta": 119.91}, "sites": [["Pr", "4i", 0.1347, 0, 0.2878], ["Tb", "4i", 0.4176, 0, 0.0439], ["N", "4i", 0.4291, 0, 0.8513], ["Br", "4i", 0.0557, 0, 0.7489], ["Br", "4i", 0.2241, 0, 0.1118], ["Br", "4i", 0.3424, 0, 0.4834]], "relaxed_in": "r²SCAN+rVV10", "starting_structure": "a calculated one from the Open Quantum Materials Database"}, "values": {"electron_mass_mₑ": 1.5, "electron_masses_by_direction_mₑ": {"along b": 0.93, "at 11° from a": 1.4, "at 11° from the normal to the ab plane": 4.0}, "electron_density_of_states_mass_mₑ": 1.5, "effective_density_of_conduction_states_at_300_K_per_cm3": 4.5e+19, "conduction_bottom_at": "zone-boundary point k = (1, 0, 0)", "distance_to_the_next_conduction_band_eV": 1.38, "hole_mass_mₑ": 2.4, "hole_masses_by_direction_mₑ": {"along b": 0.82, "at 2° from c": "over 50", "at 2° from the normal to the bc plane": "over 50"}, "hole_density_of_states_mass_mₑ": 6.5, "effective_density_of_valence_states_at_300_K_per_cm3": 4.2e+20, "valence_top_at": "zone-boundary point k = (0.5, 0.5, 0)", "distance_to_the_next_valence_band_eV": 0.37}, "ground_state": {"method": "r²SCAN+rVV10", "program": "our DFT code", "energy_above_hull_meV_per_atom": 20, "magnetic_order_without_4f_moments": "none"}, "notes_on_the_results": {"notes": ["Holes, whose edge lies at the zone-boundary point k = (0.5, 0.5, 0): 0.82 mₑ along b, 160 at 2° from c and 1800 at 2° from the normal to the bc plane, with a harmonic mean of 2.45. Their density-of-states mass, with all bands and valleys, is 6.54 mₑ. At the edge's own wavevector, the next band lies 0.55 eV lower. Among the states within 0.1 eV of the edge, that vertical distance falls to about 0.37 eV.", "The remaining notes are on the crystal's structure and ground state.", "The crystal's strongest bonds, judged by their lengths, formed layers before its relaxation, and now form a three-dimensional network."]}, "run_times": {"this_property": ["Our DFT code, r²SCAN+rVV10 single point with band energies, 5 runs (12 atoms, 36 k-points): from 10 s (bands at 260 k-points) to 28 s (bands at 320 k-points) on 16 vCPUs, summing to 93 s.", "Our DFT code, r²SCAN+rVV10 single point with band energies (12 atoms, 36 k-points, bands at 1 k-point): 24 s on 4 vCPUs (Intel Xeon).", "BoltzTraP2, band interpolation and Boltzmann transport (12 atoms, 3 bands, 533 irreducible k-points): 7 s on 4 vCPUs (AMD EPYC).", "Together these used 27 vCPU-minutes."]}}